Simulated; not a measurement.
{"formula": "BaPt3Ga5", "space_group": "Cmcm", "property": "Bader charges", "method": {"name": "r²SCAN, with Bader's analysis of the density", "program": "our DFT code", "known_error": "In our tests on over 100 crystals, our DFT code's and VASP's mean charges of an element differed by 0.01 e in the median, and by about 0.3 e at most, in perchlorates, where our DFT code's match a calculation with all the electrons."}, "notes": ["Sites are numbered by element in the order of the structure's list, and are given only where an element's atoms differ by 0.05 e or more.", "A Bader charge is not an oxidation state: in a salt it's usually smaller, and in an alloy it also counts how the atoms share the space.", "Our own script averages the atoms' charges, and gives any maximum of the density on a bond between two like atoms of a non-metal or metalloid to those atoms.", "Electrons between the atoms, as in an electride, count as an atom's unless the density has a maximum there.", "The values leave out spin–orbit coupling."], "structure": {"cell": {"a": 4.196, "b": 12.92, "c": 12.929}, "sites": [["Ba", "4c", 0, 0.1713, 0.25], ["Pt", "4c", 0, 0.8863, 0.25], ["Pt", "8f", 0, 0.3884, 0.5319], ["Ga", "4a", 0, 0, 0], ["Ga", "8f", 0, 0.2001, 0.5657], ["Ga", "8f", 0, 0.4527, 0.1531]], "relaxed_in": "r²SCAN", "starting_structure": "a calculated one from the Alexandria database"}, "values": {"mean_charges_e": {"Ba": 1.37, "Pt": -1.33, "Ga": 0.52}, "charges_of_unlike_sites_e": {"Ga1": 0.6, "Ga2": 0.53, "Ga3": 0.48}, "mean_basin_volumes_Å3": {"Ba": 26.3, "Pt": 25.1, "Ga": 14.7}}, "ground_state": {"method": "r²SCAN", "program": "our DFT code", "energy_above_hull_meV_per_atom": 26, "magnetic_order": "none"}, "run_times": {"this_property": ["Our DFT code, r²SCAN single point with Bader charges (18 atoms, 288 k-points): 30 s on 16 vCPUs (AMD EPYC)."]}}